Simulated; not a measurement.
{"formula": "GdTeI", "space_group": "Pmmn", "property": "orbital make-up of the electronic states", "method": {"name": "r²SCAN+rVV10, with Löwdin's projections of the states", "program": "our DFT code", "known_error": "In our tests on 61 crystals, our DFT code and VASP agreed within 0.05 eV on a centre and 1 point on a share nine times in ten, but another choice of orbitals often changes a share by 10 to 60% of itself, and typically moves a centre by 0.1 eV, or by 0.3 for an early metal's d and 0.7 for a metal's p."}, "notes": ["Our DFT code projects the states on free atoms' orbitals, made orthogonal by Löwdin's method, and our own script averages over energy, so counts and shares are approximate.", "A shell's centre is the mean energy of the middle 80% of its filled states, over all its element's atoms, and its marks are the means around their 10% and 90% points. Its count includes its share of the bonds, so a formally empty shell has one too.", "r²SCAN puts Gd's filled 4f states about 3 eV too high, and its empty ones too low.", "Energies are from the valence-band top, and states are counted down to −12 eV, or −17 for Gd 5d, Te 5s, Te 5p and I 5p. A shell may have gaps between its marks, so its centre is a mean and needn't be a level. Weight in a distant band can pull a mark far out, and the centre too.", "The shares of the highest filled and the lowest empty state are means over any states that are degenerate with them. Those within 0.3 eV can differ, since a flatter band nearby can outweigh that state.", "The rest of the states lies in shells that aren't named, such as most elements' outer s, or in no orbital, as between the atoms. Most metals' empty p shells aren't projected on, so their neighbours' counts and shares take in part of that weight.", "The d shell of Gd is wide enough to take in part of the neighbours' states, so its weight in the filled states can be too high.", "These states are calculated without spin–orbit coupling, which would split Gd 4f, I 5p and Te 5p.", "The remaining notes are on the crystal's structure and ground state.", "The gap in r²SCAN+rVV10 is typically 20 to 30% too narrow, by our tests.", "With spin–orbit coupling a gap in r²SCAN+rVV10 is usually too narrow, so it needn't be nearer the real one than the gap without.", "r²SCAN+rVV10 can choose the wrong magnetic order, or give one to a crystal that really has none."], "caution": "The crystal's structure or ground state is in some doubt; see the notes after the results.", "values": {"filled_shells": {"Gd 5d": {"electrons_per_atom": 1.8, "centre_eV": null, "lower_mark_eV": null, "upper_mark_eV": -0.9}, "Gd 4f": {"electrons_per_atom": 7.1, "centre_eV": -5.03, "lower_mark_eV": -5.0, "upper_mark_eV": -5.0}, "Te 5s": {"electrons_per_atom": 1.7, "centre_eV": -10.05, "lower_mark_eV": -10.3, "upper_mark_eV": -9.4}, "Te 5p": {"electrons_per_atom": 4.6, "centre_eV": -1.56, "lower_mark_eV": -3.0, "upper_mark_eV": -0.5}, "I 5p": {"electrons_per_atom": 5.3, "centre_eV": -2.04, "lower_mark_eV": -3.0, "upper_mark_eV": -0.9}}, "shares_within_0.3_eV_of_the_valence_band_top_percent": {"Te 5p": 66, "I 5p": 21, "Gd 5d": 7, "Gd 4f": 5, "the rest": 2}, "shares_within_0.3_eV_of_the_conduction_band_bottom_percent": {"Gd 4f": 78, "Gd 5d": 18, "Te 5p": 1, "I 5p": 1, "the rest": 2}, "shares_of_the_highest_filled_state_percent": {"Te 5p": 71, "I 5p": 16, "Gd 4f": 6, "Gd 5d": 5, "the rest": 1}, "shares_of_the_lowest_empty_state_percent": {"Gd 5d": 66, "Gd 4f": 20, "Te 5p": 7, "I 5p": 4, "the rest": 4}}, "structure": {"origin_choice": 2, "cell": {"a": 4.377, "b": 6.143, "c": 8.677}, "sites": [["Gd", "2a", 0.25, 0.25, 0.1372], ["Te", "2b", 0.25, 0.75, 0.1166], ["I", "2b", 0.25, 0.75, 0.6164]], "relaxed_in": "r²SCAN+rVV10", "starting_structure": "a calculated one, made by putting other elements into a structure from the Materials Project or the Crystallography Open Database and relaxing it with the learned potential PET-OMat"}, "ground_state": {"method": "r²SCAN+rVV10", "program": "our DFT code", "energy_above_hull_meV_per_atom": 6, "magnetic_order": "antiferromagnetic"}, "notes_on_the_results": {"notes": ["Part of Gd 5d lies far down, among the s bands, which pull its lower mark down to −9.2 eV, and can pull its centre too, which comes out at −2.58 eV, so neither is given as a value.", "The remaining notes are on the crystal's structure and ground state.", "The crystal's relaxation moved far from the starting structure."]}, "run_times": {"this_property": ["Our DFT code, r²SCAN+rVV10 single point with density of states (12 atoms, 48 k-points, 448-point k-mesh for the density of states, spin-polarised): 1.8 min on 16 vCPUs (Intel Xeon)."]}}